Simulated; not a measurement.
{"material": "amorphous SiO₂/largely crystalline HfO₂ with an oxide layer of 75% Ge and 25% Pm", "family": "dipole layers between amorphous silica and largely crystalline hafnia", "design": {"dopant": "Ge", "codopant": "Pm", "share": 25}, "added_cations_1e14_per_cm2": {"Ge": 5.44, "Pm": 1.81}, "method": "Learned potentials made this structure. NEP89 quenched the two films, and PET-MAD relaxed them, and then, with every mass set to 25 u, melted the middle of the stack at 5000 K, held it at 3200 K for 4.5 ps, cooled it to 1400 K in 9 ps and then to 100 K, and relaxed it. r²SCAN in our DFT code at 500 eV (PAW, Γ point, dipole correction) then relaxed it for up to 12 steps, towards 0.12 eV/Å. Atoms tagged 0 stayed where the potentials put them, and those tagged 2 moved as one body. The undoped stacks' and crystalline oxides' values were calculated beforehand in our DFT code, with the same PAW files. A threshold shift is the vacuum step of a blank, which is the same stack with a layer of HfO₂, less this stack's. The learned potential is poor for open 4f shells, so it melted La in place of Pm, and only the DFT relaxation tells the two apart. There Pm is trivalent, with its 4f electrons held in the core, so their levels are left out of the gap.", "check_against_measurements": "This method missed its check: for six elements, differences between mean shifts were 0.32 V off, where 0.25 was allowed and predicting no change gives 0.44. That supports a large change's direction, and not its size. The other quantities are unchecked. No measured shift was compared for Ge. No measured shift was compared for Pm.", "limits": "There is no silicon channel, gate metal or fixed charge, and the layer was put at the interface by hand. The potentials have no explicit long-range electrostatics. PET-MAD's energies favour large dipoles more than r²SCAN's do, so it probably exaggerates differences between layers. The slab's free faces can set its gap. The melt's height is fixed by an assumed volume for each oxide, which the added thickness mostly repeats.", "note": "This is one small glass. Its step scatters from glass to glass by 0.6 to 1.2 V, depending on the layer, so only the mean of many is a prediction. A state's shares are as our DFT code divides it among the atoms, and another division would give other shares.", "caution": "Some of these results are doubtful; see the notes after them.", "zero_of_the_shifts": "The blank only adds HfO₂ to HfO₂, which should shift nothing, yet its vacuum step lies 0.26 ± 0.05 V from that of the stack with no layer, for an unknown cause. So the zero of these shifts is unsure by about that much, and those from the blank were mostly more negative than the measured ones. This layer's mean shift is negative from the blank and positive from the stack with no layer, so the calculation doesn't show which way it moves a threshold.", "threshold_shift_of_all_cells_V": {"mean": -0.128, "standard_error": 0.075, "cells": 126, "mean_from_the_stack_with_no_layer": 0.147}, "r2SCAN": {"vacuum_step_hafnia_less_silica_eV": -1.628, "slab_gap_eV": 4.322, "highest_filled_state_shares": {"O": 0.95, "Si": 0.0, "Hf": 0.03, "Pm": 0.0, "Ge": 0.01}, "lowest_empty_state_shares": {"O": 0.57, "Si": 0.01, "Hf": 0.2, "Pm": 0.04, "Ge": 0.18}, "threshold_shift_V": 0.457, "largest_force_left_eV_per_angstrom": 0.108, "dopants": {"Ge": {"effective_coordination_number": 3.94, "oxygen_bond_angstrom": 1.754, "share_of_its_oxygens_on_Si": 0.17, "share_of_its_oxygens_on_Hf": 0.44}, "Pm": {"effective_coordination_number": 5.4, "oxygen_bond_angstrom": 2.357, "share_of_its_oxygens_on_Si": 0.15, "share_of_its_oxygens_on_Hf": 0.62}}, "Si_O_Si_bridges": 46, "oxygens_on_one_Si": 4, "O_O_bonds": 0}, "structure_from_the_learned_potentials": {"cell_angstrom": [10.5, 10.5, 29.0], "elements": "O O O O O Si Si O O O O O O O Si O O Si O O O Si Si Si Si O O Si O O O Si O Si O O O O O O O Si O O O Si O Si O O Si Si O O Si O Si O O Si Si O O O Si O Si O O Si O Si Hf Hf Hf Hf Hf O O O O Hf O O Hf O Hf Hf Hf O O O O Hf O Hf O O O O O O O O O O O O O O O Hf Hf O Hf O Hf O O O Hf O Hf O O O O Hf O Hf O Hf Hf Hf O O O O O O O O O Hf O O Pm Ge O Ge O O O O O O Ge Pm Ge Ge O O O O Ge O O", "tags": "11101111001111100001111010001011000001101101100001000001001011000110000121212121212221212211122211122221221121121221221211112211111121221221221111111111111111111111111", "positions_angstrom": [[3.056, 8.771, 12.602], [2.458, 7.51, 10.396], [2.342, 4.587, 9.874], [6.349, 4.383, 5.669], [7.087, 8.874, 9.321], [3.278, 7.356, 11.825], [2.547, 3.103, 10.495], [4.828, 7.143, 11.417], [3.03, 7.819, 6.021], [0.044, 4.913, 8.399], [10.161, 0.373, 9.727], [7.391, 3.267, 12.772], [8.445, 9.638, 11.684], [6.003, 4.872, 11.273], [2.283, 10.068, 12.0], [4.617, 9.996, 6.189], [5.6, 1.878, 5.675], [1.66, 4.864, 8.456], [2.139, 3.711, 7.423], [2.801, 6.227, 12.926], [7.487, 7.204, 11.284], [6.21, 3.306, 11.633], [2.468, 8.796, 9.36], [7.954, 4.515, 5.933], [6.131, 6.396, 10.793], [3.749, 8.804, 8.37], [10.024, 2.492, 7.355], [2.183, 3.877, 5.802], [6.32, 2.617, 10.136], [4.959, 3.397, 7.748], [0.685, 9.943, 12.296], [10.153, 1.825, 10.409], [3.728, 3.622, 5.372], [8.817, 10.15, 6.069], [9.662, 0.844, 5.337], [1.021, 2.878, 5.207], [1.15, 9.013, 8.368], [6.925, 6.183, 16.651], [6.235, 6.458, 9.164], [2.187, 6.271, 7.86], [1.175, 2.306, 10.267], [3.55, 2.329, 13.013], [5.723, 0.973, 8.148], [9.559, 8.347, 9.775], [2.519, 10.068, 10.384], [6.803, 7.678, 8.22], [1.872, 5.429, 5.394], [10.202, 9.527, 8.852], [5.679, 7.827, 7.051], [5.044, 2.495, 12.398], [5.149, 3.364, 6.12], [10.038, 2.383, 5.727], [9.385, 9.998, 7.57], [8.171, 4.303, 7.548], [5.798, 0.552, 6.566], [3.771, 2.309, 9.768], [9.48, 3.697, 8.296], [8.848, 3.365, 5.187], [9.643, 1.509, 11.92], [4.233, 8.568, 6.856], [8.132, 8.517, 10.556], [9.225, 2.98, 9.73], [7.244, 10.468, 6.186], [8.555, 5.945, 5.416], [9.135, 7.288, 6.136], [2.686, 3.339, 12.084], [5.207, 2.317, 8.965], [8.223, 7.359, 7.495], [0.26, 7.228, 6.313], [1.817, 6.752, 6.349], [8.934, 8.699, 5.334], [9.65, 10.458, 12.436], [0.999, 1.346, 23.377], [5.19, 4.863, 19.72], [3.593, 3.096, 22.292], [0.102, 8.372, 19.747], [8.842, 6.596, 22.269], [6.355, 3.286, 19.235], [2.477, 4.844, 21.997], [6.393, 6.457, 19.593], [7.722, 4.847, 21.984], [2.51, 3.154, 18.609], [4.964, 3.1, 23.766], [7.406, 10.09, 23.802], [6.258, 1.344, 23.388], [9.11, 10.128, 20.144], [3.594, 6.598, 22.289], [8.028, 2.978, 17.684], [8.84, 10.096, 22.268], [2.151, 3.093, 23.813], [8.91, 4.945, 14.425], [4.138, 7.889, 17.97], [8.323, 9.945, 16.378], [6.259, 4.846, 23.386], [10.208, 3.095, 23.744], [1.003, 4.843, 23.379], [1.138, 4.927, 15.022], [2.685, 6.954, 15.96], [1.533, 8.415, 18.079], [5.004, 1.352, 21.807], [5.004, 8.346, 21.805], [7.407, 6.596, 23.8], [2.149, 6.596, 23.806], [3.889, 3.081, 20.176], [7.723, 8.345, 21.981], [10.251, 1.349, 21.787], [6.602, 1.224, 17.843], [3.611, 2.544, 14.587], [10.251, 8.35, 21.789], [1.128, 6.584, 19.894], [9.16, 3.052, 20.167], [6.26, 8.343, 23.384], [8.032, 6.767, 18.215], [7.407, 3.097, 23.802], [1.003, 8.347, 23.377], [3.826, 6.63, 20.127], [3.592, 10.099, 22.288], [4.963, 10.099, 23.76], [9.136, 1.348, 18.18], [2.148, 10.096, 23.81], [2.574, 10.26, 18.422], [9.146, 6.66, 20.109], [5.367, 1.464, 19.575], [3.864, 9.984, 19.951], [10.21, 6.597, 23.743], [4.963, 6.597, 23.765], [1.297, 4.794, 18.137], [5.35, 8.331, 19.638], [1.141, 10.149, 19.907], [2.517, 6.48, 18.465], [6.368, 10.197, 19.903], [10.277, 4.808, 19.677], [8.84, 3.097, 22.269], [10.458, 1.405, 19.708], [2.475, 1.348, 21.994], [10.251, 4.844, 21.791], [3.938, 1.51, 18.127], [2.478, 8.35, 21.996], [5.001, 4.85, 21.806], [5.194, 7.99, 15.14], [10.207, 10.102, 23.742], [7.722, 1.345, 21.991], [1.147, 3.129, 20.033], [7.888, 10.15, 18.43], [3.32, 9.881, 16.398], [1.436, 1.424, 18.126], [10.399, 8.645, 16.016], [6.578, 6.879, 15.112], [2.948, 0.841, 12.702], [7.708, 9.791, 14.748], [6.295, 0.154, 14.422], [9.772, 6.445, 16.702], [6.243, 5.485, 14.104], [9.306, 8.469, 18.212], [3.836, 4.813, 18.217], [8.564, 4.803, 18.475], [1.82, 6.404, 14.381], [5.08, 1.399, 15.833], [3.897, 8.237, 16.239], [7.38, 4.12, 14.323], [7.815, 8.013, 14.537], [7.001, 3.144, 15.787], [9.27, 10.294, 14.013], [6.752, 8.46, 18.172], [10.03, 4.936, 15.787], [9.684, 3.444, 16.6], [0.639, 7.626, 14.214]]}, "structure_after_r2SCAN": {"cell_angstrom": [10.5, 10.5, 29.0], "elements": "O O O O O Si Si O O O O O O O Si O O Si O O O Si Si Si Si O O Si O O O Si O Si O O O O O O O Si O O O Si O Si O O Si Si O O Si O Si O O Si Si O O O Si O Si O O Si O Si Hf Hf Hf Hf Hf O O O O Hf O O Hf O Hf Hf Hf O O O O Hf O Hf O O O O O O O O O O O O O O O Hf Hf O Hf O Hf O O O Hf O Hf O O O O Hf O Hf O Hf Hf Hf O O O O O O O O O Hf O O Pm Ge O Ge O O O O O O Ge Pm Ge Ge O O O O Ge O O", "tags": "11101111001111100001111010001011000001101101100001000001001011000110000121212121212221212211122211122221221121121221221211112211111121221221221111111111111111111111111", "positions_angstrom": [[3.196, 8.842, 12.534], [2.472, 7.566, 10.38], [2.352, 4.607, 9.869], [6.349, 4.383, 5.669], [7.088, 8.861, 9.331], [3.378, 7.426, 11.744], [2.578, 3.135, 10.502], [4.912, 7.207, 11.308], [3.03, 7.819, 6.021], [0.044, 4.913, 8.399], [10.192, 0.38, 9.718], [7.523, 3.266, 12.576], [8.497, 9.622, 11.643], [5.977, 4.855, 11.198], [2.379, 10.118, 11.94], [4.617, 9.996, 6.189], [5.6, 1.878, 5.675], [1.66, 4.864, 8.456], [2.139, 3.711, 7.423], [2.953, 6.264, 12.802], [7.544, 7.151, 11.246], [6.251, 3.3, 11.557], [2.473, 8.838, 9.342], [7.954, 4.515, 5.933], [6.174, 6.376, 10.744], [3.749, 8.804, 8.37], [10.024, 2.492, 7.355], [2.183, 3.877, 5.802], [6.346, 2.59, 10.086], [4.959, 3.397, 7.748], [0.781, 9.93, 12.183], [10.192, 1.839, 10.394], [3.728, 3.622, 5.372], [8.817, 10.15, 6.069], [9.662, 0.844, 5.337], [1.021, 2.878, 5.207], [1.15, 9.013, 8.368], [7.0, 6.189, 16.422], [6.273, 6.422, 9.12], [2.187, 6.271, 7.86], [1.213, 2.32, 10.291], [3.609, 2.38, 13.005], [5.723, 0.973, 8.148], [9.578, 8.327, 9.752], [2.596, 10.132, 10.325], [6.803, 7.678, 8.22], [1.872, 5.429, 5.394], [10.202, 9.527, 8.852], [5.679, 7.827, 7.051], [5.125, 2.52, 12.415], [5.149, 3.364, 6.12], [10.038, 2.383, 5.727], [9.385, 9.998, 7.57], [8.171, 4.303, 7.548], [5.798, 0.552, 6.566], [3.793, 2.33, 9.777], [9.48, 3.697, 8.296], [8.848, 3.365, 5.187], [9.699, 1.502, 11.9], [4.233, 8.568, 6.856], [8.158, 8.484, 10.537], [9.246, 2.982, 9.73], [7.244, 10.468, 6.186], [8.555, 5.945, 5.416], [9.135, 7.288, 6.136], [2.765, 3.404, 12.078], [5.206, 2.314, 8.95], [8.223, 7.359, 7.495], [0.26, 7.228, 6.313], [1.817, 6.752, 6.349], [8.934, 8.699, 5.334], [9.752, 10.434, 12.331], [1.194, 1.463, 22.997], [5.354, 4.972, 19.343], [3.788, 3.213, 21.912], [0.29, 8.5, 19.361], [9.036, 6.713, 21.888], [6.514, 3.386, 18.918], [2.672, 4.962, 21.616], [6.559, 6.565, 19.293], [7.917, 4.964, 21.604], [2.682, 3.268, 18.185], [5.159, 3.217, 23.385], [7.601, 10.207, 23.422], [6.453, 1.461, 23.008], [9.322, 10.228, 19.797], [3.789, 6.715, 21.909], [8.198, 3.049, 17.46], [9.034, 10.213, 21.888], [2.345, 3.21, 23.433], [9.075, 4.974, 14.171], [4.282, 8.04, 17.631], [8.369, 10.014, 16.125], [6.453, 4.963, 23.005], [10.403, 3.212, 23.364], [1.198, 4.96, 22.998], [1.284, 4.974, 14.816], [2.91, 6.999, 15.721], [1.643, 8.583, 17.61], [5.198, 1.469, 21.426], [5.199, 8.463, 21.425], [7.602, 6.713, 23.419], [2.344, 6.713, 23.425], [4.045, 3.192, 19.787], [7.918, 8.462, 21.601], [10.445, 1.466, 21.407], [6.751, 1.318, 17.544], [3.687, 2.585, 14.578], [10.446, 8.467, 21.409], [1.312, 6.722, 19.478], [9.335, 3.14, 19.76], [6.455, 8.46, 23.003], [8.176, 6.858, 17.916], [7.601, 3.214, 23.421], [1.197, 8.464, 22.996], [3.996, 6.74, 19.75], [3.786, 10.216, 21.908], [5.157, 10.216, 23.38], [9.308, 1.395, 17.84], [2.343, 10.213, 23.429], [2.752, 10.381, 18.005], [9.34, 6.777, 19.754], [5.498, 1.548, 19.224], [4.047, 10.149, 19.554], [10.404, 6.714, 23.363], [5.158, 6.714, 23.385], [1.461, 4.918, 17.747], [5.502, 8.429, 19.289], [1.355, 10.257, 19.528], [2.699, 6.59, 18.052], [6.538, 10.297, 19.601], [10.469, 4.925, 19.291], [9.035, 3.214, 21.889], [10.662, 1.5, 19.324], [2.67, 1.465, 21.614], [10.446, 4.961, 21.411], [4.113, 1.634, 17.721], [2.673, 8.466, 21.615], [5.196, 4.968, 21.426], [5.352, 7.997, 14.786], [10.402, 10.219, 23.362], [7.917, 1.462, 21.61], [1.326, 3.245, 19.62], [8.03, 10.239, 18.141], [3.621, 10.02, 16.022], [1.605, 1.527, 17.732], [10.377, 8.705, 15.73], [6.716, 6.877, 14.87], [2.98, 0.91, 12.658], [7.769, 9.799, 14.509], [6.386, 0.181, 14.131], [9.873, 6.532, 16.412], [6.408, 5.492, 13.858], [9.434, 8.57, 17.886], [4.009, 4.932, 17.832], [8.706, 4.914, 18.185], [1.956, 6.465, 14.219], [5.334, 1.501, 15.581], [4.082, 8.349, 15.884], [7.551, 4.146, 14.1], [7.984, 8.021, 14.375], [7.147, 3.179, 15.548], [9.409, 10.252, 13.905], [6.89, 8.55, 17.846], [10.175, 5.0, 15.55], [9.848, 3.52, 16.382], [0.807, 7.703, 14.035]]}, "notes_on_the_results": {"known_limit": "Where our DFT code holds a lanthanide's 4f shell in the core, it uses pslibrary's PAW files with an added f projector. That projector was set by agreement with VASP, so a repeat in VASP isn't wholly independent. "}, "run_times": ["melt and quench of 2 cells with the learned potential PET-MAD, 64 runs (167 atoms): 2,065 to 4,726 s each on 4 vCPUs (AMD EPYC, Intel Xeon).", "r²SCAN relaxation in our DFT code, 127 runs (167 atoms): 105 to 1,175 s each on 16 vCPUs (AMD EPYC, Intel Xeon).", "HSE06 single point in our DFT code, 4 runs (167 atoms): 451 to 855 s each on 16 vCPUs (AMD EPYC)."]}